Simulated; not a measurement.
{"formula": "Ag5Te2Se2", "space_group": "C2/m", "property": "plasma frequency and Fermi velocity", "method": {"name": "r²SCAN+rVV10", "program": "The DFT code and BoltzTraP2 26.3.1", "known_error": "In our tests on 28 metals, its plasma frequencies missed the measured ones by 13% in the median and were mostly too high, most of all in the magnets Fe and FeSn, at 1.7 and 2.6 times the measured."}, "notes": ["BoltzTraP2 interpolated the bands from 767 irreducible k-points. The sums over the Fermi surface are at 300 K, without spin–orbit coupling. The plasma frequency is Drude's, unscreened. All electrons are taken to have one mean free path λ, which isn't calculated. Correlations that make electrons heavier are left out."], "values": {"plasma_frequency_eV": 2.42, "rms_fermi_velocity_1e5_m_per_s": 4.14, "resistivity_times_mean_free_path_1e-16_ohm_m2": 38.2, "lowest_plasma_frequency_eV": 1.25, "highest_plasma_frequency_eV": 3.01, "resistivity_times_mean_free_path_along_best_axis_1e-16_ohm_m2": 22.5, "resistivity_times_mean_free_path_along_worst_axis_1e-16_ohm_m2": 109}, "structure": {"cell": {"a": 17.057, "b": 4.545, "c": 5.579, "beta": 94.9}, "sites": [["Ag", "2a", 0, 0, 0], ["Ag", "4i", 0.1526, 0, 0.6819], ["Ag", "4i", 0.2995, 0, 0.9774], ["Te", "4i", 0.4535, 0, 0.286], ["Se", "4i", 0.1589, 0, 0.2159]], "relaxed_in": "r²SCAN+rVV10", "starting_structure": "a calculated one from the Alexandria database"}, "ground_state": {"method": "r²SCAN+rVV10", "program": "dft", "energy_above_hull_meV_per_atom": 93, "magnetic_order": "none"}, "notes_on_the_results": {"notes": ["The plasma frequency is 3.01 eV normal to the ab plane, 2.63 along b and 1.25 along a, with a root mean square of 2.42. On their own k-mesh, these sums have 0.31 states per eV and atom at the Fermi level.", "The resistivity times λ is 22.5 × 10⁻¹⁶ Ω m² normal to the ab plane, 40.0 along b and 109 along a, with a harmonic mean of 38.2."]}, "run_times": {"this_property": ["r²SCAN+rVV10 single point with band energies, 5 runs (9 atoms, 216 k-points): from 8 s (bands at 262 k-points) to 24 s (bands at 112 k-points) on 16 vCPUs, summing to 75 s.", "BoltzTraP2, band interpolation and Boltzmann transport, 3 runs (9 atoms, 5 bands): from 4 s (112 irreducible k-points) to 5 s (767 irreducible k-points) on 4 vCPUs (AMD EPYC), summing to 14 s.", "Together these used 21 vCPU-minutes."]}}